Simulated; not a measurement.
{"property": "migration barrier of a dopant or an impurity", "host": "BN", "host_structure": "hexagonal", "guest": "Au", "defect": "interstitial Au", "charge": 1, "unpaired_electrons": 0, "choice_of_charge": "A rough first look in r²SCAN tried the charges +3, +1 and −1, and set aside +3, for which it had no lowest form that held its carriers. This one was taken as the lowest of the rest over part of the gap. It needn't be the stable one at a given Fermi level.", "definition": "The highest point of the lowest path that was found on which the guest can travel without end in at least one direction, counted from the defect's lowest form (a form is a relaxed local minimum), at a fixed charge and spin. As for diffusion in equilibrium, the path needn't pass through that form, though a guest that starts there has to get out of it first. The guest may take a host atom's site while that atom stays beside it (within 3.3 Å for the lowest form, unless the path has a lower one, and about 4.7 Å on the way, or 0.3 Å more in the larger cell). It leaves out the energy to form the defect, and any trapping at others.", "method": "Plane-wave PAW DFT in our DFT code, on the host's measured lattice (Wyckoff, Crystal Structures, volume 1, 1963), with the supercell fixed and all atoms free, but for one far atom in each layer, whose two coordinates along the layer were fixed to keep the layers in register. Forms were relaxed from many starts and joined by climbing-image elastic bands, in r²SCAN at 420 eV, in 128 sites with one mean-value k-point. The search then went on from its low forms and hops in 432 sites with the Γ point. In all it took 65 relaxations and 43 bands in r²SCAN. r²SCAN's barrier is from single points on the deciding structures, at 520 eV with one mean-value k-point. HSE06's adds to each of those the change from r²SCAN to HSE06 in the 128-site cell, where both relaxed the forms and the bands. HSE06 had no search of its own. The barrier has no spin polarisation. Single points at 420 eV, with the searches' k-points, then tested the lowest form and the highest saddle against r²SCAN's triplet and, if that lay under 2.5 eV above, against a start with opposite spins. Warnings about magnetism can come from those. A charged cell has a uniform background, and no correction, which would nearly cancel in a barrier. There is no zero-point, thermal, spin–orbit or added dispersion term.", "known_errors": "Against measured barriers of interstitials, r²SCAN missed 13 in covalent semiconductors, mostly silicon, by 0.11 eV on average (at worst 0.75 too low); 5 of H, Li and He in TiO₂, SnO₂ and In₂O₃ by 0.42 eV on average (at worst 1.15 too low); and 10 loosely measured ones, most in nitrides, by 0.43 eV on average (at worst 1.15 too low). HSE06 did about as well. None was of a halogen or in HfO₂, ZrO₂ or Al₂O₃, and a measured barrier can include trapping or be along a harder direction. The search can miss a lower form or path. A second one, with other random starts and twice the effort, moved 3 of 97 barriers by over 0.1 eV. VASP, on the same structures, came within 0.02 eV of 18 r²SCAN barriers of closed-shell defects in hosts with a gap, on average, and 0.11 at worst.", "migration_barrier_eV": {"r2SCAN": 0.24, "HSE06": 0.23}, "r2SCAN_barrier_is_for_travel": "within the (0 0 1) plane", "directions": {"about": "These are r²SCAN's as relaxed, and those by extent count from form A. Directions and planes are in the conventional cell, and stand for their equivalents, which together may span more dimensions than one path does. All but the lowest had a lighter search, and so are upper bounds.", "r2SCAN_barriers_by_extent_of_travel_eV": {"within the (0 0 1) plane": 0.24}}, "path": {"about": "Structures and energies here are r²SCAN's as relaxed, before the final single points, and energies count from form A. A letter stands for all of a form's copies by symmetry, and a hop may be taken either way. Up to five of the lowest forms are listed, with those on the path. Other atoms than those named may lie well off their sites.", "forms": {"A": {"r2SCAN_energy_eV": 0.0, "is": "Au between the sites. Nearest to the guest are 2 N at 2.12 Å and 2 B at 2.31 Å."}, "B": {"r2SCAN_energy_eV": 7.19, "is": "Au between the sites, with a displaced N atom 3.2 Å from it. Nearest to the guest are 3 B at 2.05 to 2.19 Å and 1 B at 2.39 Å."}, "C": {"r2SCAN_energy_eV": 7.43, "is": "Au between the sites, with a displaced N atom 2.4 Å from it. Nearest to the guest are 2 B at 2.01 to 2.03 Å, 2 B at 2.26 to 2.44 Å and 1 N at 2.39 Å."}}, "hops": [{"hop": 1, "between": ["A", "A"], "largest_moves": "Au by 1.3 Å", "r2SCAN_energies_along_it_eV": [0.02, 0.05, 0.24, 0.05, 0.02], "is_the_highest": true}], "a_sequence_of_hops_that_repeats": [1], "at_the_highest_saddle": "Nearest to the guest are 1 N at 2.11 Å, 1 B at 2.23 Å, 2 N at 2.44 Å and 2 B at 2.47 Å."}, "r2SCAN_as_relaxed_by_sites_in_the_supercell_eV": {"128": 0.23, "432": 0.24, "128, for the larger cell's form and saddle": 0.23}, "structures": {"about": "The cells are the host's measured ones. The atoms are those within 4.5 Å of the guest, in Å from it, as r²SCAN relaxed them. The saddle needn't lie beside the lowest form.", "space_group": "P6_3/mmc (194)", "conventional_cell_ang": [[2.504, 0.0, 0.0], [-1.252, 2.169, 0.0], [0.0, 0.0, 6.661]], "supercell_ang": [[15.024, 0.0, 0.0], [-7.512, 13.011, 0.0], [0.0, 0.0, 19.983]], "lowest_form": ["Au 0.00 0.00 0.00", "N 0.00 0.69 -2.00", "N 0.00 -0.69 2.00", "B 0.00 0.80 2.16", "B 0.00 -0.80 -2.16", "B -1.28 1.44 -1.95", "B -1.28 -1.45 1.95", "B 1.29 1.44 -1.95", "B 1.29 -1.45 1.95", "N -1.27 1.48 2.13", "N -1.27 -1.49 -2.13", "N 1.27 1.48 2.13", "N 1.27 -1.49 -2.13", "N -2.51 0.70 -1.94", "N -2.51 -0.70 1.94", "N 2.51 0.70 -1.94", "N 2.52 -0.70 1.94", "B -2.51 0.75 1.99", "B -2.51 -0.75 -1.99", "B 2.52 -0.75 -1.99", "B 2.52 0.75 1.99", "N -1.25 2.87 -1.83", "N -1.25 -2.87 1.83", "N 1.26 2.87 -1.83", "N 1.26 -2.87 1.83", "B -1.26 2.93 1.97", "B -1.26 -2.93 -1.97", "B 1.26 2.93 1.97", "B 1.26 -2.93 -1.97", "B 0.00 3.60 -1.79", "B 0.00 -3.60 1.79", "N 0.00 3.64 1.91", "N 0.00 -3.64 -1.91", "B -3.76 1.43 -1.81", "B -3.76 -1.43 1.81", "B 3.77 1.43 -1.81", "B 3.77 -1.43 1.80", "N -3.75 1.46 1.84", "N -3.75 -1.47 -1.84", "N 3.76 -1.47 -1.84", "N 3.76 1.47 1.84"], "highest_saddle": ["Au 0.00 0.00 0.00", "N -0.27 0.15 2.09", "B -0.30 0.18 -2.20", "N -0.28 -1.29 -2.06", "N 0.97 0.89 -2.06", "B 1.02 0.90 2.06", "B -0.27 -1.34 2.06", "B -1.55 0.90 1.99", "N -1.56 0.90 -2.13", "B 0.99 -2.02 -1.95", "B 2.25 0.15 -1.95", "N 2.26 0.15 2.02", "N 1.00 -2.03 2.02", "B -1.55 -2.02 -1.93", "B 0.97 2.35 -1.93", "N 0.99 2.33 1.96", "N -1.53 -2.03 1.96", "N 2.23 -1.29 -1.92", "B 2.25 -1.30 1.98", "N -1.52 2.33 1.91", "N -2.78 0.15 1.91", "B -2.80 0.16 -1.96", "B -1.54 2.35 -1.96", "N -2.79 -1.28 -1.89", "B -0.27 3.06 1.90", "B -2.78 -1.30 1.90", "N -0.28 3.05 -1.89", "N 0.97 -3.45 -1.81", "N 3.48 0.88 -1.81", "B 3.50 0.88 1.88", "B 0.99 -3.47 1.88", "N -1.53 -3.45 -1.80", "N 2.22 3.05 -1.80", "B 2.25 3.05 1.85", "B -1.52 -3.47 1.85", "B 3.49 -2.01 -1.79", "N 3.49 -2.02 1.84"]}, "warnings_in_any_run_including_those_set_aside": {"cutoff_below_recommended": "The cutoff of 420 eV is below the recommended 500 eV.", "changed_orbitals": "An atom's p, d or f electrons moved to other orbitals or atoms between two SCF runs.", "neb_end_point": "The last end point has a residual force of 0.49 eV/Å, so the barrier from this end point is underestimated."}, "run_times": ["a first look at one charge, with several r²SCAN relaxations side by side, in our DFT code (129 atoms): 376 s on 16 vCPUs (AMD EPYC).", "a stretch of the search, which is many r²SCAN relaxations and elastic bands, in our DFT code, 2 runs (129 to 433 atoms): 1,452 to 4,017 s each on 16 vCPUs (AMD EPYC).", "r²SCAN single point, in our DFT code, 2 runs (129 atoms): 17 s each on 16 vCPUs (AMD EPYC).", "r²SCAN single point, at the higher cutoff and on the finer mesh, in our DFT code, 2 runs (433 atoms): 91 to 92 s each on 16 vCPUs (AMD EPYC).", "relaxations in r²SCAN and then in HSE06, in our DFT code (129 atoms): 78 s on 16 vCPUs (AMD EPYC).", "elastic bands in r²SCAN and then in HSE06, with their ends' relaxations, in our DFT code (129 atoms): 205 s on 16 vCPUs (AMD EPYC).", "HSE06 single point, in our DFT code (129 atoms): 47 s on 16 vCPUs (AMD EPYC).", "r²SCAN single points that test a closed shell against spin-polarised states, in our DFT code, 3 runs (129 to 433 atoms): 48 to 343 s each on 16 vCPUs (AMD EPYC)."]}